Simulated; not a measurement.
{"title": "Ga(CH₃)₂* + H* → GaCH₃* + CH₄(g), at two bonded surface atoms (Ge–Ga(CH₃)₂ and Ge–H) on otherwise H-covered Si(110)", "sort": "elimination from an adsorbed fragment", "process": "epitaxy on Si from the vapour, or its doping, pretreatment or contamination", "equation": "Ga(CH₃)₂* + H* → GaCH₃* + CH₄(g)", "surface": "H-covered Si(110): unreconstructed. Each dangling bond bears H, except at the reacting site. The site is two bonded surface atoms (Ge and Ge), of which the first bears Ga(CH₃)₂ and the second H. In the equation, * marks a group on the surface.", "series": [{"series": "elimination from an adsorbed fragment, as the reaction changes (crystal: Si; face: (110); cover of the other sites: H; site: two bonded surface atoms; site's atoms: Ge and Ge)", "what_changes": "the reaction", "here": "Ga(CH₃)₂* + H* → GaCH₃* + CH₄(g), at two bonded surface atoms (Ge–Ga(CH₃)₂ and Ge–H)"}, {"series": "elimination from an adsorbed fragment, as the face changes (reaction: Ga(CH₃)₂* + H* → GaCH₃* + CH₄(g); crystal: Si; cover of the other sites: H; site's atoms: Ge and Ge)", "what_changes": "the face", "here": "(110), at two bonded surface atoms (Ge–Ga(CH₃)₂ and Ge–H)"}, {"series": "elimination from an adsorbed fragment, as the site's atoms change (reaction: Ga(CH₃)₂* + H* → GaCH₃* + CH₄(g); crystal: Si; face: (110); cover of the other sites: H; site: two bonded surface atoms)", "what_changes": "the site's atoms", "here": "at two bonded surface atoms (Ge–Ga(CH₃)₂ and Ge–H)"}], "method": {"slab": "The slab has 5 atomic layers, and was built at the bulk's r²SCAN+rVV10 lattice constants. Its lowest layer is held, as is the underside's ending of H. The top's reconstruction and cover were chosen, and weren't tested against others. For this record DFT relaxed all but the 24 held atoms of the slab's 92 (GaGe₂Si₅₈C₂H₂₉), in a periodic cell of 11.53 by 10.87 Å at 90° (1.25 nm²) that is 27.5 Å high. Any DFT that went into making the slab beforehand, as for its lattice constants, was done in our DFT code, another plane-wave PAW code.", "dft": "Plane-wave PAW DFT in VASP 6.6.1, with a cutoff of 500 eV, a 2×2 mesh of k-points shifted from Γ by 0.5 and 0.5 of a step, Gaussian smearing of 0.02 eV and a dipole correction. Each gas is one molecule in a box, at the same cutoff. The PAW datasets are VASP's C_GW_new, Ga_d, Ge_d, H_GW and Si, whose projectors are applied in real space on slabs. Structures were converged on r²SCAN+rVV10's own forces, to 0.03 eV/Å unless a doubt says otherwise, by our optimiser, in which a learned potential only chooses the next point. Each energy is then a single point from a fresh start, with its total moment held at a whole number. Where a closed shell on a slab had orbitals that polarise easily, or a narrow gap, a start with opposed moments was tried too, and a triplet if that won, if the gap was narrow or, in r²SCAN+rVV10, if one atom had filled and empty levels close together. A molecule with a small gap was tried at other total moments. Other methods began from r²SCAN+rVV10's moments, and on a slab kept an open shell's total. The lowest state is given, and that search can miss a lower one. The values in HSE06-D3(BJ), rev-vdW-DF2 and RPBE are such single points on r²SCAN+rVV10's structures, and not those methods' own minima or saddles. RPBE has no dispersion term, so can put a state that dispersion binds, as it does a large adsorbed molecule, far too high. Short launches in RPBE start each run, seed its spins, and print the charges of r²SCAN+rVV10's orbitals, which they then hold still. Their energies and forces, of which VASP can warn, aren't used.", "search": "Paths were searched with the potential PET-MAD (PET-MAD-S 1.6, learned from r²SCAN without spin), with D3(BJ) added. From 4 choices of reacting atoms it relaxed 112 poses with the bonds half made, tried to climb from 16 of them to saddles, and drove the bonds from 10 other starts, and found 9 paths, repeats included. The choices were of these sorts: the group's CH₃ leaves with the other site's H; the group's CH₃ leaves with the other site's H, and its Ga atom bonds to that site. 4 of the lowest paths were then tried in DFT. The record gives one that runs downhill from the gas if there is one, and otherwise the lowest, preferring those without side reactions. Each saddle has a negative curvature in DFT, and was followed down on both sides. A lower path, or another reaction altogether, may exist.", "clusters": "A value “on a cluster” is the slab's in HSE06-D3(BJ), plus the named method's less HSE06-D3(BJ)'s on C2H15GaGe2Si2, which is cut from each structure around the reacting atoms, with H on its 7 cut bonds. A gas is its own cluster. Those runs are PySCF's, all-electron and scalar-relativistic (X2C), with density fitting and no counterpoise correction. The functionals are in x2c-TZVPPall with added diffuse functions, and the VV10 and rVV10 terms are evaluated on densities that were converged without them. CCSD(T) is on restricted Hartree–Fock orbitals in x2c-TZVPPall, with a frozen core, and without the empty natural orbitals that MP2 and HSE06 hardly fill. MP2 adds those orbitals and the step to x2c-QZVPPall with diffuse functions, without extrapolating. Whatever the cluster leaves out, such as most of a molecule's binding by dispersion, stays the hybrid's. As a test of the cut, the change from r²SCAN+rVV10 to HSE06-D3(BJ) in the barrier differs by 0.03 eV between cluster and slab, or 2% of that value. In six other cases, ωB97M-V's values on a cluster lay a mean 0.07 eV (6%) from its values on the whole slab in our DFT code, mostly binding more, and 0.19 eV (25%) for one adsorption.", "zero_point_terms": "They are harmonic, from the vibrations of 15 atoms at and around the reacting bonds, with all the others held. Each is for r²SCAN+rVV10's own states, and needn't suit a method whose value is between others. DFT's are from central differences of 0.03 Å, which soften the turning of an X–H, so that a free H₂'s or HF's reads up to about 200i cm⁻¹. "}, "known_errors": ["This sort of step hasn't been checked against measurements. Where 17 of our saddles' energies from the gas were set against experiments, mostly for small molecules on silicon and metals, r²SCAN+rVV10 was off by 0.38 eV on average (70% of their mean size), and too low in 16. On the same structures the error was 0.30 eV (55%) in rev-vdW-DF2, 0.28 eV (51%) in RPBE. These checks, and any counts of repeated searches, are from calculations in our DFT code, another code. On our DFT code's structures for 81 cases, VASP's barriers and energies differed from that code's by a mean 0.016 eV in r²SCAN+rVV10 (1.4% of their mean size), by 0.009 eV or less in HSE06-D3(BJ) and RPBE (under 1%), and by 0.031 eV in rev-vdW-DF2 (3%). In the 38 quickest of 64 cases that were repeated whole, r²SCAN+rVV10's values differed by a median 0.013 eV (1%). But three of those searches ended with another path or site, and had values up to fourfold, or 1.5 eV, apart.", "In 94 random steps of this kind, a second search with two to four times the tries found a path more than 0.1 eV lower, or one with no barrier, in 6, where barriers averaged 1.0 eV. Six slower ones hadn't ended, and neither search can find a mechanism that wasn't among its routes.", "In our DFT code, a finer k-mesh moved barriers and reaction energies by under 0.01 eV on average (under 1%), and by 0.17 eV at most.", "Energies are electronic ones, extrapolated to no smearing, with no zero-point, thermal or entropy terms and no spin–orbit coupling. They hold for this slab and coverage, and the slab's size wasn't varied for this case."], "reacting_bonds": {"site_and_mechanism": "the group's CH₃ leaves with the other site's H", "bonds_to_form": ["C89–H83"], "bonds_to_break": ["Ga84–C89", "Ge2–H83"]}, "outcome": "One saddle was found on the path.", "values": [{"quantity": "barrier", "definition": "The energy of the saddle less that of the surface before the step.", "eV": {"r²SCAN+rVV10": 1.79, "CCSD(T) on a cluster": 2.12, "HSE06-D3(BJ)": 1.91, "rev-vdW-DF2": 1.69, "RPBE": 1.75, "ωB97M-V on a cluster": 2.16}, "agreement": "The slab's 3 methods with dispersion span 0.22 eV, or 12% of r²SCAN+rVV10's value.", "zero_point_term_to_add_eV": {"r²SCAN+rVV10": -0.08}}, {"quantity": "reverse barrier", "definition": "The energy of the saddle less that of the path's end.", "eV": {"r²SCAN+rVV10": 1.2, "CCSD(T) on a cluster": 1.42, "HSE06-D3(BJ)": 1.33, "rev-vdW-DF2": 1.32, "RPBE": 1.43, "ωB97M-V on a cluster": 1.48}, "agreement": "The slab's 3 methods with dispersion span 0.13 eV, or 11% of r²SCAN+rVV10's value.", "zero_point_term_to_add_eV": {"r²SCAN+rVV10": -0.13}}, {"quantity": "reaction energy", "definition": "The energy of the products apart less that of the surface before the step. It's negative where the step releases energy. The surface after was relaxed from this path's end, and may not be in its lowest form.", "eV": {"r²SCAN+rVV10": 0.77, "CCSD(T) on a cluster": 0.87, "HSE06-D3(BJ)": 0.76, "rev-vdW-DF2": 0.52, "RPBE": 0.23, "ωB97M-V on a cluster": 0.86}, "agreement": "The slab's 3 methods with dispersion agree on the sign, and span 0.25 eV, or 32% of r²SCAN+rVV10's value. RPBE, without dispersion, has the same sign as r²SCAN+rVV10.", "zero_point_term_to_add_eV": {"r²SCAN+rVV10": 0.02}}, {"quantity": "reaction energy to the lowest product found", "definition": "The same equation's energy, to the lowest product of a separate search over sites and conformers, which a learned potential proposed and DFT relaxed. No path to that product was calculated. This case's series take this value. Its route or site, before it relaxed: the group's CH₃ leaves with the other site's H. In it Ge2 is bonded to Si4, Si14 and Ge5; Ga84 is bonded to C85 and Ge5.", "eV": {"r²SCAN+rVV10": 0.71, "HSE06-D3(BJ)": 0.68, "rev-vdW-DF2": 0.45, "RPBE": 0.17}, "agreement": "The slab's 3 methods with dispersion agree on the sign, and span 0.26 eV, or 37% of r²SCAN+rVV10's value. RPBE, without dispersion, has the same sign as r²SCAN+rVV10."}, {"quantity": "reaction energy before anything leaves", "definition": "The energy of the path's end less that of the surface before the step.", "eV": {"r²SCAN+rVV10": 0.6, "CCSD(T) on a cluster": 0.7, "HSE06-D3(BJ)": 0.58, "rev-vdW-DF2": 0.37, "RPBE": 0.32, "ωB97M-V on a cluster": 0.68}, "agreement": "The slab's 3 methods with dispersion agree on the sign, and span 0.23 eV, or 38% of r²SCAN+rVV10's value. RPBE, without dispersion, has the same sign as r²SCAN+rVV10.", "zero_point_term_to_add_eV": {"r²SCAN+rVV10": 0.05}}, {"quantity": "desorption energy of what leaves", "definition": "The energy of the products apart less that of the path's end. It includes the surface's relaxation afterwards, and no barrier to it was searched for.", "eV": {"r²SCAN+rVV10": 0.17, "CCSD(T) on a cluster": 0.17, "HSE06-D3(BJ)": 0.18, "rev-vdW-DF2": 0.15, "RPBE": -0.1, "ωB97M-V on a cluster": 0.18}, "agreement": "The slab's 3 methods with dispersion agree on the sign, and span 0.03 eV, or 18% of r²SCAN+rVV10's value. RPBE, without dispersion, has the opposite sign to r²SCAN+rVV10.", "zero_point_term_to_add_eV": {"r²SCAN+rVV10": -0.03}}], "rate_constants": {"about": "log₁₀ of rates in s⁻¹ over one saddle at one site, by harmonic transition-state theory. Each takes its method's energies, and r²SCAN+rVV10's quantum vibrations of the atoms that the zero-point terms cover, with those under 50 cm⁻¹ raised to that. The spread is that of the methods with dispersion. It isn't the whole error, since tunnelling, other paths, anharmonic motion and the other atoms' entropy are left out. None is given where a barrier is too low for the theory, or from a molecule that the method binds by under 3kT. They haven't been checked against measurements, and aren't rates of growth or etching.", "tables": [{"of": "From the surface before the step over the saddle.", "rates": [{"celsius": 400, "log10_per_second": {"r²SCAN+rVV10": -0.1, "CCSD(T) on a cluster": -2.6, "HSE06-D3(BJ)": -1.0, "rev-vdW-DF2": 0.7, "RPBE": 0.2, "ωB97M-V on a cluster": -2.9}, "spread_in_decades": 3.6}, {"celsius": 600, "log10_per_second": {"r²SCAN+rVV10": 2.9, "CCSD(T) on a cluster": 1.0, "HSE06-D3(BJ)": 2.2, "rev-vdW-DF2": 3.5, "RPBE": 3.1, "ωB97M-V on a cluster": 0.8}, "spread_in_decades": 2.7}, {"celsius": 800, "log10_per_second": {"r²SCAN+rVV10": 4.8, "CCSD(T) on a cluster": 3.2, "HSE06-D3(BJ)": 4.2, "rev-vdW-DF2": 5.3, "RPBE": 4.9, "ωB97M-V on a cluster": 3.0}, "spread_in_decades": 2.3}, {"celsius": 1000, "log10_per_second": {"r²SCAN+rVV10": 6.1, "CCSD(T) on a cluster": 4.8, "HSE06-D3(BJ)": 5.6, "rev-vdW-DF2": 6.5, "RPBE": 6.2, "ωB97M-V on a cluster": 4.6}, "spread_in_decades": 1.9}]}]}, "notes": ["HSE06-D3(BJ)'s exact exchange is on VASP's coarser grid (PRECFOCK = Fast). "], "states": {"about": "All of these are r²SCAN+rVV10's, unless a key names another method. An atom's number is its place in the cell, and a bonded neighbour is any atom within about 1.3 times the sum of the covalent radii, which at a saddle can be a mere contact. Energies count from the surface before the step, with any arriving gas far away. An imaginary wavenumber is from DFT's curvature along a direction that the optimiser's model gave, so its size is roughly a lower limit. Stiff vibrations are the harmonic ones above 1300 cm⁻¹, of the atoms around the reacting bonds alone. A slab's gap and edges are those of the whole thin slab at its k-points, surface states and underside included, so they aren't the material's own. Those points omit Γ, so they can overstate even the slab's gap, and serve only to compare states. Where a molecule has no bound empty level, its LUMO is a state of its box. The dipole is the whole cell's, and is positive where its positive end is on top. Bader's charges are left out where their basins were doubtful, and on a slab with covalent bonds between like atoms, where their signs can mislead. Hirshfeld's are on another scale, and are usually several times smaller. ", "in_order": [{"state": "the surface before the step", "is": "a minimum", "energy_eV": 0.0, "lengths_Å": {"C89–H83": 5.35, "Ga84–C89": 1.97, "Ge2–H83": 1.54}, "bonded_neighbours_Å": {"Ge2": "H83 1.54, Si4 2.37, Si14 2.39, Ge5 2.44", "H83": "Ge2 1.54", "Ga84": "C85 1.96, C89 1.97, Ge5 2.45", "C89": "H92 1.09, H90 1.09, H91 1.09, Ga84 1.97"}, "hirshfeld_charges_e": {"Ge2": 0.04, "H83": -0.06, "Ga84": 0.38, "C89": -0.24}, "gap_eV": {"r²SCAN+rVV10": 2.03, "HSE06-D3(BJ)": 2.46}, "band_edges_from_the_vacuum_eV": {"r²SCAN+rVV10": {"highest_filled": -5.06, "lowest_empty": -3.03}, "HSE06-D3(BJ)": {"highest_filled": -5.29, "lowest_empty": -2.83}}, "dipole_e_Å": 0.15}, {"state": "the path's start", "is": "a minimum", "energy_eV": 0.03, "lengths_Å": {"C89–H83": 3.5, "Ga84–C89": 1.97, "Ge2–H83": 1.54}}, {"state": "the saddle", "is": "a saddle", "energy_eV": 1.79, "lengths_Å": {"C89–H83": 1.44, "Ga84–C89": 2.19, "Ge2–H83": 1.86}, "angles_deg": {"Ga84–C89–H83": 67, "Ge2–H83–C89": 172}, "imaginary_wavenumber_per_cm": 1158, "bonded_neighbours_Å": {"Ge2": "H83 1.86, Si14 2.39, Si4 2.40, Ge5 2.48", "H83": "Ge2 1.86", "Ga84": "C85 1.96, C89 2.19, Ge5 2.38", "C89": "H92 1.09, H90 1.09, H91 1.11, Ga84 2.19"}, "hirshfeld_charges_e": {"Ge2": -0.05, "H83": 0.0, "Ga84": 0.37, "C89": -0.18}, "gap_eV": {"r²SCAN+rVV10": 1.9, "HSE06-D3(BJ)": 2.3}, "dipole_e_Å": 0.45}, {"state": "the path's end", "is": "a minimum", "energy_eV": 0.6, "lengths_Å": {"C89–H83": 1.09, "Ga84–C89": 3.33, "Ge2–H83": 4.09}, "bonded_neighbours_Å": {"Ge2": "Si4 2.43, Si14 2.45, Ge5 2.51", "H83": "C89 1.09", "Ga84": "C85 1.95, Ge5 2.38", "C89": "H92 1.09, H90 1.09, H83 1.09, H91 1.09"}, "hirshfeld_charges_e": {"Ge2": -0.09, "H83": 0.04, "Ga84": 0.39, "C89": -0.16}, "gap_eV": {"r²SCAN+rVV10": 1.74, "HSE06-D3(BJ)": 2.15}, "dipole_e_Å": 0.43}, {"state": "the surface after the step", "is": "a minimum", "stiff_vibrations_per_cm": [1423, 1428, 2062, 3026, 3122, 3136], "bonded_neighbours_Å": {"Ge2": "Si4 2.43, Si14 2.45, Ge5 2.51", "Ga84": "C85 1.95, Ge5 2.38"}, "hirshfeld_charges_e": {"Ge2": -0.09, "Ga84": 0.39}, "gap_eV": {"r²SCAN+rVV10": 1.69, "HSE06-D3(BJ)": 2.1}, "band_edges_from_the_vacuum_eV": {"r²SCAN+rVV10": {"highest_filled": -4.61, "lowest_empty": -2.92}, "HSE06-D3(BJ)": {"highest_filled": -4.82, "lowest_empty": -2.72}}, "dipole_e_Å": 0.37}, {"state": "the leaving gas", "is": "a molecule of CH₄", "lengths_Å": {"C89–H83": 1.09}, "bonded_neighbours_Å": {"H83": "C89 1.09", "C89": "H90 1.09, H91 1.09, H92 1.09, H83 1.09"}, "hirshfeld_charges_e": {"H83": 0.04, "C89": -0.16}, "homo_lumo_gap_eV": {"r²SCAN+rVV10": 9.68, "HSE06-D3(BJ)": 10.15}}]}, "structures": {"about": "Positions in Å of the reacting groups and the atoms that hold them, with the vacuum along +z. The slab is periodic in its plane, so two bonded atoms may be printed a cell apart. The minima and saddles are r²SCAN+rVV10's.", "the path's start": "Ge2 3.84 1.35 14.89; Si4 1.90 2.72 14.88; Ge5 5.80 2.80 15.00; Si14 3.85 -0.02 12.95; H83 3.81 0.45 16.14; Ga84 5.79 3.56 17.31; C85 5.77 5.35 18.12; C89 5.86 2.01 18.52; H90 5.69 1.06 18.01; H91 6.85 1.98 18.98; H92 5.12 2.12 19.32", "the saddle": "Ge2 3.79 1.17 15.07; Si4 1.94 2.68 14.86; Ge5 5.75 2.67 14.78; Si14 3.84 -0.02 13.00; H83 4.52 1.14 16.78; Ga84 5.17 3.14 17.04; C85 4.29 4.25 18.38; C89 5.26 1.18 18.02; H90 5.69 0.23 17.71; H91 6.06 1.68 18.59; H92 4.43 1.01 18.72", "the path's end": "Ge2 3.78 1.06 15.29; Si4 1.99 2.66 14.86; Ge5 5.66 2.62 14.72; Si14 3.83 0.05 13.06; H83 6.58 1.95 18.13; Ga84 4.91 3.87 16.60; C85 4.09 4.18 18.34; C89 7.28 2.64 18.60; H90 8.23 2.14 18.73; H91 7.43 3.52 17.97; H92 6.89 2.95 19.58"}, "run_times": ["relaxations with the learned potential PET-MAD and D3(BJ) (92 atoms): 25 s on 8 vCPUs (AMD EPYC).", "search for the step's paths with the learned potential PET-MAD and D3(BJ) (92 atoms): 2,972 s on 16 vCPUs (AMD EPYC).", "search for the lowest product with the learned potential PET-MAD and D3(BJ) (92 atoms): 215 s on 16 vCPUs (AMD EPYC).", "single points of a molecule or a capped cluster in HSE06-D3(BJ), ωB97M-V, r²SCAN+rVV10, in a triple-zeta basis, in PySCF, 5 runs (5 to 22 atoms): 13 to 232 s each on 8 vCPUs (Intel Xeon).", "CCSD(T) of a molecule or a capped cluster in a triple-zeta basis, with MP2 in a quadruple-zeta one, in PySCF, 4 runs (17 to 22 atoms): 722 to 1,394 s each on 16 vCPUs (AMD EPYC, Intel Xeon).", "CCSD(T) of a molecule or a capped cluster in a triple-zeta basis, with MP2 in a quadruple-zeta one, in PySCF (5 atoms): 8 s on 8 vCPUs (Intel Xeon)."]}